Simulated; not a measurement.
{"material": "amorphous SiO₂/largely crystalline HfO₂ with an oxide layer of 75% Sn and 25% Mg", "family": "dipole layers between amorphous silica and largely crystalline hafnia", "design": {"dopant": "Sn", "codopant": "Mg", "share": 25}, "added_cations_1e14_per_cm2": {"Mg": 1.81, "Sn": 5.44}, "method": "Learned potentials made this structure. NEP89 quenched the two films, and PET-MAD relaxed them, and then, with every mass set to 25 u, melted the middle of the stack at 5000 K, held it at 3200 K for 4.5 ps, cooled it to 1400 K in 9 ps and then to 100 K, and relaxed it. r²SCAN at 500 eV (PAW, Γ point, dipole correction) then relaxed it for up to 12 steps, towards 0.12 eV/Å. Atoms tagged 0 stayed where the potentials put them, and those tagged 2 moved as one body. The undoped stacks' and crystalline oxides' values were calculated beforehand in the DFT code, with the same PAW files. A threshold shift is the vacuum step of a blank, which is the same stack with a layer of HfO₂, less this stack's.", "check_against_measurements": "This method missed its check: for six elements, differences between mean shifts were 0.32 V off, where 0.25 was allowed and predicting no change gives 0.44. That supports a large change's direction, and not its size. The other quantities are unchecked. No measured shift was compared for Sn.", "limits": "There is no silicon channel, gate metal or fixed charge, and the layer was put at the interface by hand. The potentials have no explicit long-range electrostatics. PET-MAD's energies favour large dipoles more than r²SCAN's do, so it probably exaggerates differences between layers. The slab's free faces can set its gap. The melt's height is fixed by an assumed volume for each oxide, which the added thickness mostly repeats.", "note": "This is one small glass. Its step scatters from glass to glass by 0.6 to 1.2 V, depending on the layer, so only the mean of many is a prediction. A state's shares are as the DFT code divides it among the atoms, and another division would give other shares.", "zero_of_the_shifts": "The blank only adds HfO₂ to HfO₂, which should shift nothing, yet its vacuum step lies 0.26 ± 0.05 V from that of the stack with no layer, for an unknown cause. So the zero of these shifts is unsure by about that much, and those from the blank were mostly more negative than the measured ones. This layer's mean shift is negative from the blank and positive from the stack with no layer, so the calculation doesn't show which way it moves a threshold.", "threshold_shift_of_all_cells_V": {"mean": -0.098, "standard_error": 0.077, "cells": 116, "mean_from_the_stack_with_no_layer": 0.179}, "r2SCAN": {"vacuum_step_hafnia_less_silica_eV": -1.019, "slab_gap_eV": 3.278, "highest_filled_state_shares": {"O": 0.95, "Si": 0.0, "Hf": 0.05, "Sn": 0.0, "Mg": 0.0}, "lowest_empty_state_shares": {"O": 0.59, "Si": 0.04, "Hf": 0.04, "Sn": 0.32, "Mg": 0.01}, "threshold_shift_V": -0.608, "largest_force_left_eV_per_angstrom": 0.093, "dopants": {"Mg": {"effective_coordination_number": 3.87, "oxygen_bond_angstrom": 2.001, "share_of_its_oxygens_on_Si": 0.29, "share_of_its_oxygens_on_Hf": 0.71}, "Sn": {"effective_coordination_number": 5.29, "oxygen_bond_angstrom": 2.037, "share_of_its_oxygens_on_Si": 0.35, "share_of_its_oxygens_on_Hf": 0.62}}, "Si_O_Si_bridges": 43, "oxygens_on_one_Si": 10, "O_O_bonds": 0}, "structure_from_the_learned_potentials": {"cell_angstrom": [10.5, 10.5, 29.0], "elements": "O O O Si O Si Si Si O O O O O O Si O Si Si O O O O O O Si O Si O O Si Si Si O Si O O O Si Si O O O O O O O O Si O O O Si O Si O O O O O O Si O Si O Si O Si O Si O Si O O O O O O O Hf O O O O O O Hf Hf Hf O Hf O Hf O O Hf O O O O O O O O O O Hf O O Hf O O O O Hf O Hf Hf O O O O Hf O Hf O O Hf O O O Hf Hf O O Hf Hf Hf Hf O Hf Hf O O Hf Sn O O O Sn O O Sn O Sn Sn O Mg O O O Sn Mg O O O O", "tags": "1010001111111110011110001100010101011111001110111010111000000010011100001121121121221222111112221212112112221122111122222121122111112122222122211111111111111111111111", "positions_angstrom": [[4.236, 6.16, 10.422], [4.009, 0.845, 5.762], [3.286, 9.398, 18.092], [4.506, 9.771, 5.877], [3.148, 3.468, 6.23], [2.521, 4.906, 6.826], [3.164, 5.121, 9.848], [9.349, 2.938, 9.245], [6.503, 2.634, 14.804], [0.264, 7.316, 12.13], [10.209, 0.97, 11.787], [2.701, 8.409, 14.857], [1.882, 5.708, 10.688], [8.153, 7.548, 12.472], [5.205, 3.47, 14.266], [4.399, 2.02, 8.122], [7.486, 9.611, 6.069], [4.979, 3.103, 9.261], [2.078, 1.877, 12.039], [4.327, 0.883, 11.354], [9.047, 9.699, 13.466], [7.993, 0.663, 5.927], [10.472, 0.589, 6.312], [8.596, 8.468, 5.654], [5.803, 0.694, 10.721], [9.367, 5.72, 10.807], [9.773, 7.464, 6.21], [3.448, 8.718, 5.166], [9.188, 4.302, 8.34], [3.481, 1.335, 12.627], [3.411, 1.947, 6.825], [9.322, 7.23, 11.37], [0.634, 7.739, 5.321], [0.617, 2.269, 11.422], [2.069, 1.305, 7.483], [0.99, 10.013, 13.561], [2.587, 8.146, 12.193], [10.114, 0.346, 13.286], [1.612, 7.258, 11.212], [8.535, 3.279, 10.622], [2.666, 6.396, 6.118], [0.243, 10.16, 8.707], [9.288, 8.35, 10.186], [3.643, 3.582, 10.14], [0.061, 2.321, 18.114], [9.349, 5.873, 6.137], [5.794, 9.912, 9.746], [2.315, 9.156, 13.447], [1.355, 8.069, 9.829], [8.902, 1.745, 8.206], [6.048, 2.137, 10.016], [9.834, 4.478, 6.851], [5.775, 4.553, 9.001], [9.199, 4.349, 11.69], [0.368, 2.556, 9.816], [1.863, 9.152, 7.006], [10.144, 7.732, 7.787], [6.03, 9.548, 5.296], [9.42, 3.087, 6.046], [0.948, 4.583, 7.0], [9.185, 1.55, 6.605], [3.348, 5.159, 8.183], [5.707, 6.062, 9.755], [7.209, 9.273, 7.631], [2.166, 7.961, 5.892], [6.656, 10.042, 14.837], [10.497, 8.601, 9.106], [0.108, 3.643, 12.142], [1.078, 0.036, 7.368], [4.611, 9.432, 7.475], [5.838, 8.989, 8.429], [5.655, 7.423, 8.818], [0.51, 0.66, 20.176], [0.47, 4.32, 20.186], [1.673, 4.285, 23.782], [1.623, 4.155, 18.041], [5.935, 6.125, 18.082], [4.112, 0.776, 23.832], [6.731, 1.178, 16.06], [8.204, 3.929, 19.152], [1.708, 2.538, 21.825], [8.441, 4.797, 13.046], [1.672, 0.784, 23.778], [6.924, 7.779, 23.782], [9.779, 1.588, 14.25], [5.549, 4.279, 22.308], [0.301, 4.281, 22.306], [8.217, 6.028, 23.406], [3.137, 4.235, 20.12], [6.866, 2.535, 19.673], [8.595, 9.226, 18.635], [2.183, 5.892, 19.678], [3.205, 7.696, 19.981], [4.114, 4.278, 23.832], [5.549, 0.777, 22.309], [9.362, 0.78, 23.834], [2.987, 0.805, 19.809], [1.71, 9.529, 21.824], [1.956, 5.378, 15.453], [9.365, 4.28, 23.832], [8.794, 6.296, 18.725], [3.195, 6.384, 17.794], [9.68, 2.532, 22.016], [6.143, 1.916, 17.861], [5.434, 4.592, 13.151], [8.216, 9.527, 23.408], [9.686, 9.533, 22.018], [4.432, 2.527, 22.019], [6.992, 9.683, 19.76], [1.605, 2.45, 15.585], [6.959, 6.03, 21.823], [9.684, 6.03, 22.013], [0.778, 6.32, 18.157], [2.745, 3.729, 16.45], [6.105, 7.749, 20.099], [10.03, 4.546, 18.385], [8.214, 2.529, 23.409], [4.434, 9.526, 22.016], [6.96, 9.524, 21.825], [6.924, 4.282, 23.779], [1.674, 7.778, 23.776], [4.379, 0.657, 18.286], [1.71, 6.026, 21.82], [1.865, 7.015, 16.328], [0.492, 7.936, 20.134], [4.434, 6.027, 22.016], [0.298, 0.783, 22.309], [5.821, 9.532, 18.198], [3.382, 2.387, 17.906], [5.87, 4.23, 20.209], [1.954, 9.493, 19.713], [2.038, 2.693, 19.582], [9.366, 7.778, 23.828], [5.647, 0.774, 20.146], [0.301, 7.779, 22.304], [5.552, 7.777, 22.309], [2.965, 6.027, 23.404], [2.964, 2.529, 23.407], [4.114, 7.777, 23.832], [7.038, 5.789, 19.642], [2.965, 9.526, 23.406], [6.958, 2.528, 21.826], [6.921, 0.778, 23.779], [4.624, 7.78, 18.417], [6.768, 6.038, 13.004], [4.13, 2.394, 13.653], [8.705, 1.098, 16.77], [6.878, 0.38, 11.879], [4.788, 9.182, 15.06], [4.734, 0.415, 16.176], [7.193, 6.179, 14.97], [7.223, 9.33, 13.02], [5.653, 8.109, 13.39], [10.187, 2.36, 15.989], [9.982, 7.856, 18.246], [4.819, 7.687, 16.302], [9.102, 5.847, 15.239], [9.571, 4.238, 16.35], [4.611, 4.21, 15.623], [8.173, 0.958, 19.782], [9.73, 0.541, 18.604], [5.68, 5.908, 16.157], [6.717, 6.121, 10.983], [0.615, 9.595, 18.022], [10.291, 7.349, 16.181], [3.479, 10.359, 13.478]]}, "structure_after_r2SCAN": {"cell_angstrom": [10.5, 10.5, 29.0], "elements": "O O O Si O Si Si Si O O O O O O Si O Si Si O O O O O O Si O Si O O Si Si Si O Si O O O Si Si O O O O O O O O Si O O O Si O Si O O O O O O Si O Si O Si O Si O Si O Si O O O O O O O Hf O O O O O O Hf Hf Hf O Hf O Hf O O Hf O O O O O O O O O O Hf O O Hf O O O O Hf O Hf Hf O O O O Hf O Hf O O Hf O O O Hf Hf O O Hf Hf Hf Hf O Hf Hf O O Hf Sn O O O Sn O O Sn O Sn Sn O Mg O O O Sn Mg O O O O", "tags": "1010001111111110011110001100010101011111001110111010111000000010011100001121121121221222111112221212112112221122111122222121122111112122222122211111111111111111111111", "positions_angstrom": [[4.24, 6.12, 10.406], [4.009, 0.845, 5.762], [3.088, 9.104, 17.816], [4.506, 9.771, 5.877], [3.148, 3.468, 6.23], [2.521, 4.906, 6.826], [3.163, 5.083, 9.836], [9.346, 2.941, 9.223], [6.446, 2.42, 14.62], [0.245, 7.254, 12.099], [10.153, 0.934, 11.556], [2.539, 8.296, 14.699], [1.861, 5.643, 10.64], [8.093, 7.428, 12.423], [5.167, 3.282, 14.086], [4.399, 2.02, 8.122], [7.486, 9.611, 6.069], [4.976, 3.08, 9.261], [2.005, 1.804, 11.954], [4.168, 0.786, 11.14], [8.975, 9.602, 13.133], [7.993, 0.663, 5.927], [10.472, 0.589, 6.312], [8.596, 8.468, 5.654], [5.72, 0.666, 10.708], [9.367, 5.672, 10.78], [9.773, 7.464, 6.21], [3.448, 8.718, 5.166], [9.188, 4.302, 8.34], [3.395, 1.198, 12.475], [3.411, 1.947, 6.825], [9.297, 7.181, 11.348], [0.634, 7.739, 5.321], [0.587, 2.244, 11.321], [2.069, 1.305, 7.483], [0.901, 9.95, 13.332], [2.578, 8.057, 12.08], [10.023, 0.266, 13.028], [1.573, 7.181, 11.148], [8.524, 3.239, 10.598], [2.666, 6.396, 6.118], [0.243, 10.16, 8.707], [9.264, 8.326, 10.183], [3.644, 3.553, 10.136], [-0.077, 2.031, 17.872], [9.349, 5.873, 6.137], [5.864, 9.884, 9.752], [2.214, 9.072, 13.3], [1.318, 8.017, 9.786], [8.902, 1.745, 8.206], [6.026, 2.12, 10.051], [9.834, 4.478, 6.851], [5.754, 4.521, 8.938], [9.195, 4.304, 11.66], [0.391, 2.621, 9.733], [1.863, 9.152, 7.006], [10.144, 7.732, 7.787], [6.03, 9.548, 5.296], [9.42, 3.087, 6.046], [0.948, 4.583, 7.0], [9.185, 1.55, 6.605], [3.348, 5.159, 8.183], [5.692, 6.029, 9.694], [7.209, 9.273, 7.631], [2.166, 7.961, 5.892], [6.614, 9.707, 14.778], [10.468, 8.602, 9.105], [0.094, 3.587, 12.106], [1.078, 0.036, 7.368], [4.611, 9.432, 7.475], [5.838, 8.989, 8.429], [5.655, 7.423, 8.818], [0.299, 0.35, 19.898], [0.27, 4.03, 19.894], [1.456, 3.982, 23.494], [1.446, 3.901, 17.76], [5.731, 5.842, 17.852], [3.895, 0.473, 23.544], [6.615, 0.942, 15.853], [8.006, 3.654, 18.854], [1.492, 2.236, 21.537], [8.436, 4.75, 13.014], [1.455, 0.482, 23.49], [6.708, 7.477, 23.494], [9.633, 1.473, 14.01], [5.333, 3.976, 22.02], [0.085, 3.979, 22.018], [8.001, 5.725, 23.118], [2.93, 3.932, 19.852], [6.685, 2.256, 19.407], [8.4, 8.945, 18.34], [1.984, 5.584, 19.403], [2.998, 7.407, 19.721], [3.898, 3.975, 23.544], [5.333, 0.474, 22.022], [9.146, 0.478, 23.546], [2.778, 0.506, 19.526], [1.494, 9.227, 21.536], [1.839, 5.158, 15.177], [9.149, 3.977, 23.544], [8.604, 6.025, 18.445], [3.016, 6.077, 17.541], [9.464, 2.23, 21.728], [5.955, 1.65, 17.606], [5.434, 4.401, 12.975], [7.999, 9.225, 23.12], [9.469, 9.23, 21.73], [4.216, 2.225, 21.731], [6.799, 9.391, 19.474], [1.494, 2.233, 15.335], [6.743, 5.728, 21.535], [9.467, 5.728, 21.725], [0.591, 6.059, 17.869], [2.624, 3.518, 16.207], [5.905, 7.464, 19.828], [9.832, 4.303, 18.115], [7.998, 2.227, 23.121], [4.218, 9.224, 21.728], [6.744, 9.222, 21.537], [6.708, 3.979, 23.491], [1.457, 7.476, 23.488], [4.178, 0.378, 18.018], [1.494, 5.724, 21.532], [1.706, 6.774, 16.075], [0.267, 7.658, 19.838], [4.218, 5.725, 21.728], [0.082, 0.481, 22.021], [5.624, 9.24, 17.92], [3.2, 2.114, 17.638], [5.677, 3.938, 19.924], [1.749, 9.194, 19.435], [1.829, 2.396, 19.294], [9.149, 7.475, 23.541], [5.455, 0.478, 19.86], [0.085, 7.476, 22.016], [5.336, 7.474, 22.021], [2.749, 5.724, 23.116], [2.748, 2.227, 23.119], [3.898, 7.474, 23.545], [6.852, 5.496, 19.379], [2.749, 9.224, 23.118], [6.741, 2.226, 21.538], [6.705, 0.476, 23.491], [4.424, 7.491, 18.18], [6.674, 5.934, 12.89], [4.087, 2.231, 13.484], [8.583, 0.839, 16.507], [6.636, 0.358, 11.995], [4.679, 8.931, 14.883], [4.597, 0.174, 15.915], [7.065, 6.031, 14.845], [7.123, 9.191, 12.906], [5.543, 7.938, 13.189], [10.087, 2.127, 15.77], [9.786, 7.586, 17.932], [4.603, 7.393, 16.055], [8.979, 5.577, 14.951], [9.42, 3.98, 16.1], [4.526, 3.991, 15.428], [7.983, 0.671, 19.486], [9.547, 0.252, 18.321], [5.534, 5.668, 15.947], [6.731, 6.022, 10.894], [0.426, 9.317, 17.729], [10.14, 7.087, 15.882], [3.4, 10.235, 13.313]]}, "run_times": ["melt and quench of 2 cells with the learned potential PET-MAD, 64 runs (166 atoms): 2,126 to 6,181 s each on 4 vCPUs (AMD EPYC, Intel Xeon).", "r²SCAN relaxation, 127 runs (166 atoms): 137 to 1,280 s each on 16 vCPUs (AMD EPYC, Intel Xeon).", "HSE06 single point, 4 runs (166 atoms): 487 to 764 s each on 16 vCPUs (AMD EPYC, Intel Xeon)."]}